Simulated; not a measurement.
{"formula": "La3TiN4", "space_group": "Pmn2_1", "property": "relaxed structure and formation energy", "method": {"name": "r²SCAN", "program": "dft", "known_error": "On compounds other than oxides and halides in our tests, it missed measured formation enthalpies by 0.06 eV per atom and volumes by 1.6% on average. Its competing phases and elements may have used any of our builds. Put on one zero, their energies agreed within 0.13 meV per atom in nine of ten, but about one magnetic run in fifty ended in another state."}, "notes": ["A learned potential took the relaxation's first steps, and DFT finished it. No distortion of lower symmetry was looked for, except any that an order of spins or orbitals brings, so the crystal may be unstable against one.", "The hull is built from a list of measured and predicted phases of these elements, in the same method. Most of those were relaxed by a learned potential and then loosely by DFT, which in a few left the potential's cell as it was.", "In our tests the cohesive energies of 22 transition metals missed by 0.4 eV per atom on average, and a compound carries its elements' errors in proportion.", "The states at the Fermi level are averaged over about 0.1 eV.", "A label such as La1 counts that element's sites, in the structure's order.", "The formation energy is relative to double hcp La, ω-Ti (lower in r²SCAN than its usual form) and N₂ molecules.", "Our list of phases has no other structure of this formula, so none was compared."], "caution": "Some of these results are doubtful; see the notes after them.", "values": {"formation_energy_eV_per_atom": -1.541, "energy_above_hull_meV_per_atom": 93, "cohesive_energy_eV_per_atom": 5.99, "band_gap_eV": 0.0, "states_at_fermi_level_per_eV_per_atom": 0.2, "unenhanced_sommerfeld_coefficient_mJ_per_K2_per_mol_of_atoms": 0.48, "density_g_per_cm3": 5.78, "volume_Å3_per_atom": 18.69, "magnetic_order": "ferromagnetic", "kind_of_order_is_decided_in_this_method": false, "net_moment_μB_per_formula_unit": 0.79, "dimensions_of_bonding": 3, "is_polar": true, "nearest_neighbours_Å": {"Ti–N": 1.91, "La–N": 2.33}, "neighbours": {"La1": "5 N at 2.41 to 2.94 Å, 4 Ti (1 at 3.42, 1 at 3.62 and 2 at 3.81 Å) and 6 La (2 at 3.64, 2 at 3.70 and 2 at 3.86 Å) [distorted LaN₅ trigonal bipyramid]", "La2": "5 N (4 at 2.33 to 2.53 and 1 at 3.13 Å), 3 Ti (1 at 3.49, 1 at 3.74 and 1 at 3.87 Å) and 7 La at 3.57 to 3.91 Å [distorted LaN₅ trigonal bipyramid]", "Ti": "4 N (1 at 1.91, 1 at 1.95 and 2 at 1.97 Å) and 10 La at 3.42 to 3.87 Å", "N1": "1 Ti at 1.95 Å and 4 La (2 at 2.52, 1 at 2.67 and 1 at 2.94 Å)", "N2": "1 Ti at 1.91 Å and 3 La (2 at 2.33 and 1 at 2.41 Å)", "N3": "1 Ti at 1.97 Å and 4 La (3 at 2.45 to 2.53 and 1 at 3.13 Å)"}, "lowest_mixture_of_other_formulas": [{"formula": "LaN", "space_group": "I4mm", "share_of_atoms": 0.75, "formation_energy_eV_per_atom": -1.531, "structure_is_from": "our own calculations"}, {"formula": "TiN", "space_group": "Fm-3m", "share_of_atoms": 0.25, "formation_energy_eV_per_atom": -1.943, "structure_is_from": "the Materials Project"}], "energy_above_that_mixture_meV_per_atom": 93}, "structure": {"cell": {"a": 7.585, "b": 7.051, "c": 5.593}, "sites": [["La", "2a", 0, 0.1288, 0], ["La", "4b", 0.2424, 0.3429, 0.4937], ["Ti", "2a", 0, 0.8251, 0.5223], ["N", "2a", 0, 0.0994, 0.4763], ["N", "2a", 0, 0.8053, 0.8636], ["N", "4b", 0.2228, 0.6985, 0.4381]], "relaxed_in": "r²SCAN", "before_relaxation": {"source": "a calculated one from the Alexandria database", "space_group": "Pmn2_1", "cell": {"a": 7.731, "b": 6.905, "c": 5.669}, "sites": [["La", "2a", 0, 0.1425, 0], ["La", "4b", 0.2493, 0.3354, 0.4992], ["Ti", "2a", 0, 0.8281, 0.5186], ["N", "2a", 0, 0.1123, 0.4507], ["N", "2a", 0, 0.8241, 0.857], ["N", "4b", 0.2176, 0.6905, 0.4415]]}}, "notes_on_the_results": {"notes": ["Through its 5 N, each La shares edges with 4 La and 1 Ti, and corners with 6 La (La–N–La 94 to 172°) and 3 Ti. Through its 4 N, Ti shares edges with 3 La, and corners with 9 La.", "The LaN in the mixture lies 12 meV per atom below a measured form, which is in space group Fm-3m (COD 1537959).", "The magnetic order is undecided, since a rougher run with opposed spins, which are slight within the atomic spheres, ended near or below parallel spins and wasn't followed up. DFT often gives a metal weak moments that the real one lacks, so this one's may not be real.", "Its electrons could fill whole bands, but these overlap the next by at least 0.70 eV."]}, "run_times": {"relaxation_and_ground_state": ["The learned potential PET-MAD, first guess at the structure, which DFT may not use (16 atoms): 13 s on 4 vCPUs (Intel Xeon).", "r²SCAN single point, 2 runs (16 atoms): 31 s (160 k-points, light settings) and 82 s (36 k-points, spin-polarised) on 4 vCPUs (AMD EPYC).", "r²SCAN single point, 10 runs: from 17 s (16 atoms, 300 k-points) to 52 s (16 atoms, 160 k-points, spin-polarised, light settings) on 16 vCPUs (AMD EPYC), summing to 5.0 min.", "r²SCAN relaxation, 2 runs (16 atoms, 120 k-points): 23 s (8 steps) and 90 s (spin-polarised, 9 steps) on 16 vCPUs (AMD EPYC).", "r²SCAN single point with band energies, 3 runs (16 atoms, 300 k-points, spin-polarised): from 46 s (bands at 17 k-points) to 81 s (bands at 170 k-points) on 16 vCPUs (AMD EPYC), summing to 3.1 min.", "Together these used 2.8 vCPU-hours."]}}